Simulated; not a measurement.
{"formula": "Pd12Cu3Ag", "space_group": "P4/mmm", "property": "optical response and colour of a metal", "method": {"name": "r²SCAN", "program": "dft", "known_error": "In our tests on 21 metals, its reflectance near 633 nm missed the measured one by 4 percentage points in the median, but by 19 to 28 in copper, TiN and AuAl₂, and in an earlier test by 38 in VN."}, "notes": ["The spectrum is that of independent particles, without local fields or spin–orbit coupling. The free electrons' damping isn't calculated, but taken as 0.1 eV. The transitions between bands are smeared by 0.1 eV, and their lifetimes, which would smooth peaks and dips, are left out.", "A reflectance is a flat surface's at normal incidence, and the colour is that of its mirror reflection in daylight. They and ε are means over polarisations. The film is free-standing and has that mean ε, and the sunlight is AM1.5G. The sphere is far smaller than the wavelength, and a value for a range is a mean over photon energy.", "The lowest plasmon is taken as the first energy at which ε₁ rises through zero with an ε₂ under 2, or under 5 if that zero is sharp. The strongest peak of energy loss can lie far higher."], "values": {"unscreened_plasma_energy_of_free_electrons_eV": 6.22, "least_unscreened_plasma_energy_over_polarisations_eV": 6.05, "polarisation_of_plasmon_and_onset": "none, as they are those of the mean ε", "lowest_plasmon_eV": 7.54, "interband_onset_eV": null, "reflectance_percent": {"450 nm": 64, "550 nm": 66, "633 nm": 68, "650 nm": 69}, "permittivity_at_633_nm": {"ε1": -13, "ε2": 18}, "interband_ε2": {"0.5 eV": 67, "0.75 eV": 37, "1 eV": 34, "1.25 eV": 26, "1.5 eV": 23, "2 eV": 17, "3 eV": 9.6, "5 eV": 5.3}, "plasmonic_quality_−ε1/ε2_at_633_nm": 0.71, "colour_CIELAB": {"L*": 85, "a*": 1, "b*": 2, "C*": 2}, "sunlight_absorbed_by_an_opaque_piece_percent": 27, "daylight_through_a_10_nm_film_percent": 24, "width_of_hyperbolic_range_eV": 0.0, "absorption_of_a_small_sphere_in_water_um2_per_um3": {"400 to 700 nm": 17, "700 to 1350 nm": 3.6}, "mean_interband_ε2_from_800_to_2500_nm": 35}, "structure": {"cell": {"a": 3.872, "c": 15.426}, "sites": [["Pd", "1a", 0, 0, 0], ["Pd", "1b", 0, 0, 0.5], ["Pd", "2g", 0, 0, 0.2453], ["Pd", "4i", 0, 0.5, 0.1227], ["Pd", "4i", 0, 0.5, 0.3678], ["Cu", "1c", 0.5, 0.5, 0], ["Cu", "2h", 0.5, 0.5, 0.2455], ["Ag", "1d", 0.5, 0.5, 0.5]], "relaxed_in": "r²SCAN", "starting_structure": "a calculated one from the Alexandria database"}, "ground_state": {"method": "r²SCAN", "program": "dft", "energy_above_hull_meV_per_atom": 5, "magnetic_order": "none"}, "notes_on_the_results": {"notes": ["The free electrons' plasma energy is 6.22 eV (6.3 across c and 6.1 along c). With the transitions between bands, the lowest plasmon lies at 7.54 eV, where the mean ε₁ rises through zero and ε₂, with the free electrons' part, is 2.0.", "The mean ε₂ of the transitions between bands is already over 1 at 0.3 eV, the lowest energy that is looked at, so no onset is given. A clear window, in which it stays under 1 just above the plasmon, is looked for only where the plasmon lies under 5 eV.", "The absorption of a small sphere of it in water has no strong, clear peak between 0.5 and 5 eV, but rises to 95 μm² per μm³ by 5 eV. The sphere's plasmon needs ε₁ near −3.5 and a small ε₂."]}, "run_times": {"this_property": ["r²SCAN single point with independent-particle optics (16 atoms, 256 k-points, 128-point k-mesh for the optics, 280 bands, k·p interpolation between the k-points): 4.7 min on 4 vCPUs (AMD EPYC)."]}}